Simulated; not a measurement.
{"formula": "CsRb2IrH6", "space_group": "Fm-3m", "property": "band gap", "method": {"name": "HSE06, without phonons or spin–orbit coupling, but for the values that name the coupling", "program": "dft", "known_error": "In our tests on nine compounds of Pd, Pt or Ir without moments, none an oxide, fluoride or chloride, HSE06 missed the measured gap by 0.3 eV on average, either way."}, "notes": ["If this gap lies between the filled and the empty d levels of Ir, excitations within that shell can absorb light far below it.", "The change that spin–orbit coupling makes to the gap is from HSE06 made self-consistent with it."], "values": {"band_gap_eV": 4.61, "gap_type": "direct", "valence_top_at": "X", "conduction_bottom_at": "X", "least_direct_gap_eV": 4.61, "band_gap_with_spin_orbit_eV": 4.18, "gap_type_with_spin_orbit": "indirect", "least_direct_gap_with_spin_orbit_eV": 4.21}, "structure": {"cell": {"a": 8.871}, "sites": [["Cs", "4a", 0, 0, 0], ["Rb", "8c", 0.25, 0.25, 0.25], ["Ir", "4b", 0.5, 0.5, 0.5], ["H", "24e", 0.3117, 0, 0]], "relaxed_in": "r²SCAN", "starting_structure": "a calculated one from the Alexandria database"}, "ground_state": {"method": "r²SCAN", "program": "dft", "energy_above_hull_meV_per_atom": 16, "band_gap_eV": 3.78, "band_gap_with_spin_orbit_eV": 3.4, "magnetic_order": "none"}, "notes_on_the_results": {"notes": ["The valence bands are as high at W, to within 0.01 eV."]}, "run_times": {"this_property": ["HSE06 single point with band energies, 2 runs (10 atoms, 3×3×3 k-mesh): 4 s (bands at 2 k-points) and 6 s (bands at 3 k-points) on 16 vCPUs (Intel Xeon).", "HSE06+SOC single point with band energies (10 atoms, 3×3×3 k-mesh, bands at 2 k-points): 42 s on 16 vCPUs (Intel Xeon).", "Together these used 14 vCPU-minutes."]}}